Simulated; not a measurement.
{"formula": "Sb2S3", "space_group": "Pnma", "property": "point defect", "of": {"defect": "Mg on Sb's site", "site": ["Sb", "4c", 0.0289, 0.25, 0.1732]}, "method": {"name": "HSE06 supercell at one k-point, with the atoms relaxed from where r²SCAN+rVV10 left them after a search in PBEsol, and corrected for its size, with r²SCAN+rVV10's changes of energy in a larger supercell of 120 atoms", "program": "VASP 6.6.1, with our DFT code for the band gap and the permittivities, and pydefect 0.10.1 for the correction", "known_error": "Only two deep acceptors' levels were checked, which were 0.06 and 0.13 eV deeper than measured; those tests had no larger supercell and no relaxation in the hybrid."}, "notes": ["This Mg has no valence electron left to give once the defect's charge is −1, so at +1 the further holes are on the host's atoms, some of which may have formed a new bond. Only the nearest neighbours are listed, so longer bonds may be left out. An element's sites are numbered in the order in which the structure lists them.", "The remaining notes are on the crystal's structure and ground state.", "The gap in r²SCAN+rVV10 is typically 20 to 30% too narrow, by our tests."], "caution": "The crystal's structure or ground state is in some doubt; see the notes after the results.", "structure": {"cell": {"a": 11.479, "b": 3.842, "c": 11.215}, "sites": [["Sb", "4c", 0.0289, 0.25, 0.1732], ["Sb", "4c", 0.3526, 0.25, 0.965], ["S", "4c", 0.0496, 0.25, 0.6223], ["S", "4c", 0.2045, 0.25, 0.3091], ["S", "4c", 0.376, 0.25, 0.5608]], "relaxed_in": "r²SCAN+rVV10", "starting_structure": "a calculated one from the Materials Project"}, "values": {"host_band_gap_eV": 1.83, "stable_charges": [1, -1], "transition_levels": [{"charges": "+1/-1", "above_valence_band_eV": 0.63, "below_conduction_band_eV": 1.21}]}, "ground_state": {"method": "r²SCAN+rVV10", "program": "our DFT code", "energy_above_hull_meV_per_atom": 0, "magnetic_order": "none"}, "notes_on_the_results": {"notes": ["Charges from +1 to −1 were calculated, in a supercell of 60 atoms whose images lie 11.2 Å apart. There, at one mean-value k-point, away from Γ, VASP relaxed 23 defect structures with PBEsol, and then, with r²SCAN+rVV10, the best at each charge that the defect held. A relaxation stops, often at its first step in the second functional, once it is predicted to gain under 4 meV more in the first or 8 meV in the second, and that gain is counted. One that runs out of steps may have up to 50 meV left. The size correction (after Kumagai and Oba) uses a static permittivity of 11 to 123 by axis. Each of two sites of Sb had its own search through the charges. The numbers here are for the site Sb1, on which the defect costs least in r²SCAN+rVV10, to within 0.05 eV, at a charge of +1.", "VASP then relaxed the perfect cell and two of the defect's structures in HSE06, on the same lattice but without dispersion forces. The perfect cell's atoms moved by up to 0.04 Å, which gained 0.25 eV, and the defect's structures were given the same moves beforehand. The valence-band top is the perfect cell's highest level, moved by r²SCAN's step from its k-point to the true top. The gap of 1.83 eV is HSE06's by our DFT code on r²SCAN's structure, plus the 0.01 eV by which relaxing widened it at the cell's k-point. These values leave out spin–orbit coupling, which narrows the ground state's gap by 0.05 eV.", "With r²SCAN+rVV10, VASP also relaxed the states that are stable or nearly so in a larger supercell, of 120 atoms whose images lie 16.0 Å apart, and corrected them likewise. That changed their energies by −0.11 eV at +1 and −0.07 eV at −1. HSE06 wasn't run in that cell, and its energies at those charges are given the same changes.", "As the Fermi level rises through the gap, the defect's charge goes from +1 to −1. (+1/−1) lies 0.63 eV above the valence-band top and 1.21 eV below the conduction-band bottom. It takes more than one electron at once (negative U), and there the charge 0 lies 0.62 eV higher by a hydrogen-like estimate.", "Counting from the valence-band top, the study from r²SCAN+rVV10's energies, in HSE06's gap of 1.82 eV on r²SCAN's structure, has (+1/−1) at 0.49 eV.", "At a charge of −1, it has 4 S at 2.47 to 2.80 Å, where Sb had 3 S at 2.49 to 2.52 Å, and lies 0.4 Å off the site. At a charge of +1, it has 4 S at 2.47 to 2.53 Å, where Sb had 3 S at 2.49 to 2.52 Å, and lies 0.8 Å off the site, and one S atom has moved 1.0 Å towards the defect's site.", "The defect's own relaxation in HSE06 gained 0.07 eV at +1 and 0.01 eV at −1.", "The levels on the other site are only for information, and are from r²SCAN+rVV10's energies in the first supercell, counted from HSE06's valence-band top. On Sb2 it costs 0.18 eV less in mid-gap, and has (+1/−1) at 0.29 eV.", "The remaining notes are on the crystal's structure and ground state.", "The crystal's relaxation began in space group Pmn2_1 with 20 atoms in the primitive cell, and ended within 0.03 Å of the higher symmetry of space group Pnma.", "Only estimates put some other structures of this formula higher, so one may still be lower. They rest partly on a stored DFT result in ABINIT's r²SCAN, shifted by a fit to the scale of our DFT code's r²SCAN+rVV10, and partly on a structure that a learned potential relaxed, and DFT didn't."]}, "run_times": {"this_property": ["Our DFT code, r²SCAN single point, 2 runs (20 atoms): 13 s (20 k-points) and 20 s (90 k-points) on 4 vCPUs (AMD EPYC).", "Our DFT code, r²SCAN single point with band energies (20 atoms, 20 k-points, bands at 59 k-points): 11 s on 16 vCPUs (AMD EPYC).", "Our DFT code, r²SCAN single point with band energies, 5 runs (20 atoms): from 13 s (20 k-points, bands at 4 k-points) to 18 s (48 k-points, bands at 4 k-points) on 4 vCPUs (AMD EPYC), summing to 80 s.", "Our DFT code, HSE06 single point with band energies (20 atoms, 32 k-points, bands at 2 k-points): 1.9 min on 32 vCPUs (AMD EPYC).", "Our DFT code, r²SCAN DFPT Γ-point phonons, permittivity and Born charges with their ground state (20 atoms, 32 k-points, 32-point k-mesh for the density and further k-points of its own for the field's response): 2.4 min on 16 vCPUs (AMD EPYC).", "Our DFT code, r²SCAN DFPT Γ-point phonons with their ground state (20 atoms, 126 k-points): 2.1 min on 16 vCPUs (AMD EPYC).", "pydefect, finite-size charge corrections, 32 runs: 2 to 5 s each on 4 vCPUs (AMD EPYC), summing to 82 s.", "Its runs, timed or not, include those on the perfect crystal, and the semilocal search for the defect's structures."]}}